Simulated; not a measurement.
{"formula": "CsBa2Ti2F11", "space_group": "I-4m2", "property": "relaxed structure and formation energy", "method": {"name": "r²SCAN+U (U = 1.4 eV on Ti)", "program": "dft", "known_error": "On oxides and halides with a U in our tests, it missed measured formation enthalpies by 0.03 eV per atom and volumes by 1% on average. Its competing phases and elements may have used any of our builds. Put on one zero, their energies agreed within 0.13 meV per atom in nine of ten, but about one magnetic run in fifty ended in another state."}, "notes": ["A learned potential took the relaxation's first steps, and DFT finished it. No distortion of lower symmetry was looked for, except any that an order of spins or orbitals brings, so the crystal may be unstable against one.", "The hull is built from a list of measured and predicted phases of these elements, in the same method. Most of those were relaxed by a learned potential and then loosely by DFT, which in a few left the potential's cell as it was.", "The energies of the metals with a U, and of O₂, F₂ and Cl₂, each have a shift that is fitted to measured formation enthalpies.", "In our tests on fluorides of Cr and Co, the method favoured the metal's higher valence by about 0.2 eV per metal atom, which bears on the energy above the hull.", "A label such as Ba1 counts that element's sites, in the structure's order.", "The formation energy is relative to bcc Cs, bcc Ba, Ti's fitted energy and F₂'s fitted energy.", "Our list of phases has no other structure of this formula, so none was compared.", "In our tests on five chlorides and bromides, the gap in r²SCAN with a U was up to 1.5 eV too narrow. We have tested no fluoride, whose gap may be several eV too narrow.", "r²SCAN+U can choose the wrong magnetic order, or give one to a crystal that really has none.", "A U can give moments to a compound with one d electron that really has none, as it does the metal SrVO₃, and VO₂, whose ions really pair.", "With a U, an order of the d orbitals can distort a crystal far more than it really does."], "caution": "Some of these results are doubtful; see the notes after them.", "values": {"formation_energy_eV_per_atom": -3.832, "energy_above_hull_meV_per_atom": 13, "band_gap_eV": 1.97, "gap_is_direct": false, "least_direct_gap_eV": 1.99, "density_g_per_cm3": 4.14, "volume_Å3_per_atom": 17.86, "magnetic_order": "ferromagnetic", "kind_of_order_is_decided_in_this_method": false, "net_moment_μB_per_formula_unit": 2.0, "dimensions_of_bonding": 3, "is_polar": false, "nearest_neighbours_Å": {"Ti–F": 1.96, "Ba–F": 2.78, "Cs–F": 3.15}, "neighbours": {"Cs": "8 F at 3.15 Å [distorted CsF₈ cube]", "Ba1": "12 F (8 at 2.78 and 4 at 2.98 Å) [BaF₁₂ cuboctahedron]", "Ba2": "12 F (8 at 2.82 and 4 at 2.98 Å) [BaF₁₂ cuboctahedron]", "Ti": "6 F (4 at 1.96, 1 at 1.99 and 1 at 2.00 Å) [TiF₆ octahedron, angles 84 to 96°]", "F1": "2 Ti at 1.99 Å (180° apart)", "F2": "1 Ti at 2.00 Å and 4 Ba at 2.98 Å", "F3": "1 Ti at 1.96 Å, 2 Ba at 2.78 and 2.82 Å and 1 Cs at 3.15 Å"}, "shortest_distances_of_other_pairs_Å": {"Ba–Ti": 3.61, "Ti–Ti": 3.97}, "lowest_mixture_of_other_formulas": [{"formula": "BaTiF5", "space_group": "P2_12_12_1", "share_of_atoms": 0.438, "formation_energy_eV_per_atom": -3.943, "structure_is_from": "our own calculations"}, {"formula": "CsTiF4", "space_group": "P4/nmm", "share_of_atoms": 0.375, "formation_energy_eV_per_atom": -3.555, "structure_is_from": "the Materials Project"}, {"formula": "BaF2", "space_group": "Fm-3m", "share_of_atoms": 0.188, "formation_energy_eV_per_atom": -4.197, "structure_is_from": "the Materials Project"}], "energy_above_that_mixture_meV_per_atom": 13}, "structure": {"cell": {"a": 5.967, "c": 16.048}, "sites": [["Cs", "2a", 0, 0, 0], ["Ba", "2c", 0, 0.5, 0.25], ["Ba", "2d", 0, 0.5, 0.75], ["Ti", "4e", 0, 0, 0.3762], ["F", "2b", 0, 0, 0.5], ["F", "4e", 0, 0, 0.2515], ["F", "16j", 0.2276, 0.2343, 0.3642]], "relaxed_in": "r²SCAN+U (U = 1.4 eV on Ti)", "before_relaxation": {"source": "a calculated one, made by putting other elements into a structure from the Materials Project or the Crystallography Open Database and relaxing it with the learned potential PET-OMat", "space_group": "I4/mmm", "cell": {"a": 6.157, "c": 15.748}, "sites": [["Cs", "2a", 0, 0, 0], ["Ba", "4d", 0, 0.5, 0.25], ["Ti", "4e", 0, 0, 0.3758], ["F", "2b", 0, 0, 0.5], ["F", "4e", 0, 0, 0.2499], ["F", "16m", 0.2275, 0.2275, 0.3641]]}}, "notes_on_the_results": {"notes": ["The crystal's structure is within 0.1 Å of space group I4/mmm.", "The crystal's relaxation began in space group I4/mmm with 16 atoms in the primitive cell, and didn't keep that symmetry.", "Through its 12 F, each Ba shares faces with 4 Ba and 4 Ti, and corners with 4 Ba. Through its 6 F, Ti shares faces with 4 Ba, and a corner with 1 Ti (Ti–F–Ti 180°). That count leaves out Cs.", "The magnetic order is undecided, since the lowest states are too close to rank with confidence.", "Occupations of the d shells' natural orbitals, out of 1 for each spin, with U = 1.4 eV on Ti: Ti, majority 0.98, 0.20, 0.17, 0.11, 0.10 and minority 0.18, 0.17, 0.09 × 2, 0.07.", "The electrons with a U may settle in several states, and this is the lowest that a search found in this cell. The orbitals with a U have less symmetry than the starting structure, and the atoms were free to follow.", "The band gap is indirect, from the zone-boundary point k = (0.5, 0.5, 0) to the zone-boundary point k = (0, 0, 1). Both edges of the gap belong to the majority spin. The least direct gap within one spin lies at the zone-boundary point k = (0, 0, 1). Here k is in the reciprocal axes of the conventional cell."]}, "run_times": {"relaxation_and_ground_state": ["The learned potential PET-MAD, first guess at the structure, which DFT may not use (16 atoms): 11 s on 4 vCPUs (AMD EPYC).", "r²SCAN+U single point, 14 runs (spin-polarised): from 22 s (16 atoms, 32 k-points) to 49 s (32 atoms, 16 k-points, light settings) on 4 vCPUs (Intel Xeon), summing to 7.7 min.", "r²SCAN+U single point (64 atoms, 8 k-points, spin-polarised, light settings): 16 s on 16 vCPUs (AMD EPYC).", "r²SCAN+U search for the lowest filling of the orbitals, 3 runs (16 atoms, 9 k-points, spin-polarised, light settings): 17 s to 7.2 min each on 4 vCPUs (Intel Xeon), summing to 8.6 min.", "r²SCAN+U relaxation, 6 runs (spin-polarised): from 7 s (16 atoms, 32 k-points, 2 steps) to 49 s (32 atoms, 100 k-points, 2 steps) on 16 vCPUs, summing to 2.1 min.", "r²SCAN+U single point (16 atoms, 32 k-points, light settings): 30 s on 4 vCPUs (Intel Xeon).", "r²SCAN+U single point with band energies, 2 runs (16 atoms, 200 k-points, spin-polarised): 14 s (bands at 15 k-points) and 43 s (bands at 39 k-points) on 16 vCPUs.", "Together these used 2.0 vCPU-hours."]}}